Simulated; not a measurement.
{"formula": "KBi3O4Cl2", "space_group": "Amm2", "property": "relaxed structure and formation energy", "method": {"name": "r²SCAN", "program": "dft", "known_error": "On oxides and halides in our tests, it missed measured formation enthalpies by 0.07 eV per atom and volumes by 1% on average. Its competing phases and elements may have used any of our builds. Put on one zero, their energies agreed within 0.13 meV per atom in nine of ten, but about one magnetic run in fifty ended in another state."}, "notes": ["A learned potential took the relaxation's first steps, and DFT finished it. No distortion of lower symmetry was looked for, except any that an order of spins or orbitals brings, so the crystal may be unstable against one.", "The values with spin–orbit coupling rest on a further run, with no atom moved. All the others leave it out. In our tests on four compounds of Pb, formation energies lay 0.12 eV per atom below measured enthalpies on average without the coupling, and 0.03 below with it.", "The hull is built from a list of measured and predicted phases of these elements, in the same method. Most of those were relaxed by a learned potential and then loosely by DFT, which in a few left the potential's cell as it was.", "Without spin–orbit coupling, which lowers free atoms of Tl, Pb, Bi and Po, the cohesive energy is too high.", "A label such as Bi1 counts that element's sites, in the structure's order.", "The formation energy is relative to bcc K, rhombohedral Bi, O₂ molecules and Cl₂ molecules.", "With spin–orbit coupling a gap in r²SCAN is usually too narrow, so it needn't be nearer the real one than the gap without."], "values": {"formation_energy_eV_per_atom": -1.532, "energy_above_hull_meV_per_atom": 9, "cohesive_energy_eV_per_atom": 3.7, "band_gap_eV": 2.98, "gap_is_direct": false, "least_direct_gap_eV": 3.06, "density_g_per_cm3": 6.76, "volume_Å3_per_atom": 19.67, "magnetic_order": "none", "formation_energy_with_spin_orbit_eV_per_atom": -1.403, "band_gap_with_spin_orbit_eV": 2.58, "least_direct_gap_with_spin_orbit_eV": 2.78, "dimensions_of_bonding": 3, "is_polar": true, "nearest_neighbours_Å": {"Bi–O": 2.2, "K–O": 2.68, "K–Cl": 3.18}, "neighbours": {"K": "4 O at 2.68 Å and 4 Cl (2 at 3.18 and 2 at 3.25 Å) [KO₄Cl₄ square antiprism]", "Bi1 and Bi3": "4 O at 2.24 to 2.25 Å and 4 Cl at 3.34 to 3.45 Å", "Bi2": "4 O at 2.20 Å [BiO₄, all to one side, with angles of 74 and 117°]", "O": "3 Bi (1 at 2.20, 1 at 2.24 and 1 at 2.25 Å) and 1 K at 2.68 Å", "Cl1": "2 K at 3.25 Å and 4 Bi (2 at 3.34 and 2 at 3.35 Å)", "Cl2": "2 K at 3.18 Å (122° apart)"}, "shortest_distances_of_other_pairs_Å": {"Bi–Bi": 3.55, "K–Bi": 3.58}, "lowest_mixture_of_other_formulas": [{"formula": "Bi24O31Cl10", "space_group": "P2/c", "share_of_atoms": 0.65, "formation_energy_eV_per_atom": -1.369, "structure_is_from": "the Materials Project"}, {"formula": "KCl", "space_group": "Fm-3m", "share_of_atoms": 0.18, "formation_energy_eV_per_atom": -2.238, "structure_is_from": "the Materials Project"}, {"formula": "KBi6O9Cl", "space_group": "Ia-3d", "share_of_atoms": 0.17, "formation_energy_eV_per_atom": -1.41, "structure_is_from": "the Materials Project"}], "energy_above_that_mixture_meV_per_atom": 0}, "structure": {"cell": {"a": 5.561, "b": 5.552, "c": 12.744}, "sites": [["K", "2a", 0, 0, 0], ["Bi", "2a", 0, 0, 0.2806], ["Bi", "2b", 0.5, 0, 0.4537], ["Bi", "2b", 0.5, 0, 0.7787], ["O", "8f", 0.2607, 0.2393, 0.3641], ["Cl", "2a", 0, 0, 0.633], ["Cl", "2b", 0.5, 0, 0.1209]], "relaxed_in": "r²SCAN", "before_relaxation": {"source": "a calculated one, made by putting other elements into a structure from the Materials Project or the Crystallography Open Database and relaxing it with the learned potential PET-OMat", "space_group": "Amm2", "cell": {"a": 5.633, "b": 5.61, "c": 13.075}, "sites": [["K", "2a", 0, 0, 0], ["Bi", "2a", 0, 0, 0.2816], ["Bi", "2b", 0.5, 0, 0.4516], ["Bi", "2b", 0.5, 0, 0.7795], ["O", "8f", 0.2599, 0.2406, 0.3645], ["Cl", "2a", 0, 0, 0.6364], ["Cl", "2b", 0.5, 0, 0.1244]]}}, "notes_on_the_results": {"notes": ["Through their 4 O and 4 Cl, Bi1 and Bi3 each share faces with 4 Bi, edges with 2 Bi, and corners with 4 Bi. Through its 4 O, Bi2 shares edges with 4 Bi. That count leaves out K.", "The crystal lies 9 meV per atom above another structure of this formula, one built by analogy with a form of LiBi₃O₄Cl₂, in space group Cmcm. That structure has a formation energy of −1.541 eV per atom and 19.7 Å³ per atom, and is listed with 20 atoms in its primitive cell. On its own mesh of k-points, that structure's gap is 3.1 eV in r²SCAN.", "No moments survive from a start with parallel spins.", "The band gap is indirect, from a point near k = (0.37, 0.34, 1) to Γ. The least direct gap lies at Γ. Here k is in the reciprocal axes of the conventional cell.", "Without spin–orbit coupling, a wide gap in r²SCAN of an oxide of Bi is typically within about 10% of the measured edge of absorption."]}, "run_times": {"relaxation_and_ground_state": ["r²SCAN single point, 3 runs (10 atoms): from 10 s (36 k-points) to 34 s (200 k-points) on 4 vCPUs (Intel Xeon), summing to 71 s.", "r²SCAN relaxation (10 atoms, 48 k-points, 6 steps): 27 s on 4 vCPUs (Intel Xeon).", "r²SCAN single point with band energies, 2 runs (10 atoms, 48 k-points): 13 s (bands at 18 k-points) and 35 s (bands at 63 k-points) on 4 vCPUs (Intel Xeon).", "r²SCAN+SOC single point with band energies, 2 runs (10 atoms, 36 k-points): 17 s (bands at 11 k-points) and 23 s (with a search for the band edges over many further k-points) on 16 vCPUs (Intel Xeon).", "Together these used 20 vCPU-minutes."]}}